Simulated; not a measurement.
{"formula": "K3LiPa2Se6", "space_group": "C2/m", "property": "effective masses", "method": {"name": "r²SCAN+rVV10 without spin–orbit coupling or phonons, as the bare bands' conductivity masses, averaged over each edge's carriers at 300 K", "program": "The DFT code and BoltzTraP2 26.3.1"}, "notes": ["A carrier's mass is the harmonic mean over directions.", "The distance to the next band is the least at one k-point, among the states within 0.1 eV of the edge.", "The moments are held in their order, which a real crystal may have lost at 300 K. Another order, even of nearly the same energy, can halve or double a heavy mass.", "Values are capped at 50 mₑ. A heavier mass is only rough, and the interpolation's noise can make it far too light.", "In reality an actinide's 5f bands are much changed by spin–orbit coupling and by correlation, which are left out, so the figures for any edge that is made of them are only a rough guide.", "Coordinates of k are in the reciprocal axes of the conventional cell.", "The remaining notes are on the crystal's structure and ground state.", "Few compounds of Pa have been made, so a missing competing phase is likelier than usual.", "A partly filled 5f shell has several states in r²SCAN, and a calculation can end in one that is up to 0.1 eV per atom above the lowest, with another gap and another ranking of the magnetic orders.", "r²SCAN puts the filled 5f levels of protactinium too high and the empty ones too low, so the real gap may be much wider than r²SCAN's.", "With spin–orbit coupling a gap in r²SCAN+rVV10 is usually too narrow, so it needn't be nearer the real one than the gap without.", "r²SCAN+rVV10 can choose the wrong magnetic order, or give one to a crystal that really has none."], "caution": "Some of these results are doubtful; see the notes after them.", "values": {"electron_mass_mₑ": 13, "electron_masses_by_direction_mₑ": {"at 19° from the normal to the ab plane": 9.6, "at 19° from a": 14, "along b": 21}, "electron_density_of_states_mass_mₑ": 15, "effective_density_of_conduction_states_at_300_K_per_cm3": 1.5e+21, "conduction_bottom_at": "zone-boundary point k = (0.5, 0.5, −0.5)", "distance_to_the_next_conduction_band_of_its_spin_eV": 0.0, "hole_mass_mₑ": "over 50", "hole_masses_by_direction_mₑ": {"at 5° from c": "over 50", "at 5° from the normal to the bc plane": "over 50", "along b": "over 50"}, "hole_density_of_states_mass_mₑ": 30, "effective_density_of_valence_states_at_300_K_per_cm3": 4.1e+21, "valence_top_at": "zone-boundary point k = (0, 1, 0)", "distance_to_the_next_valence_band_of_its_spin_eV": 1.89}, "structure": {"cell": {"a": 7.335, "b": 12.708, "c": 7.897, "beta": 107.92}, "sites": [["K", "2a", 0, 0, 0], ["K", "4g", 0, 0.3389, 0], ["Li", "2d", 0, 0.5, 0.5], ["Pa", "4h", 0, 0.1672, 0.5], ["Se", "4i", 0.2268, 0, 0.7062], ["Se", "8j", 0.2414, 0.3283, 0.7092]], "relaxed_in": "r²SCAN+rVV10", "starting_structure": "a calculated one from the Alexandria database"}, "ground_state": {"method": "r²SCAN+rVV10", "program": "dft", "energy_above_hull_meV_per_atom": 1, "magnetic_order": "antiferromagnetic"}, "notes_on_the_results": {"notes": ["The valence band comes within 0.02 eV of its top at the zone-boundary point k = (0.5, 0.5, −0.5) too.", "Holes, whose edge lies at the zone-boundary point k = (0, 1, 0): 340 mₑ at 5° from c, 2200 at 5° from the normal to the bc plane and 2800 along b, with a harmonic mean of 790. Their band comes within 0.02 eV of that edge at the zone-boundary point k = (0.5, 0.5, −0.5), where the gap counts as direct. Their density-of-states mass, with all bands and valleys, is 30.1 mₑ. At the edge's own wavevector, the next band of its spin lies 1.91 eV lower. Among the states within 0.1 eV of the edge, that vertical distance falls to about 1.89 eV.", "HSE06 puts the conduction bottom at zone-boundary point k = (0, 1, 0), so the electrons' masses may differ from these.", "The gap of these bands, 0.90 eV, is well under HSE06's, 2.36, so their edges may be other states than the real ones, or have other shapes.", "The remaining notes are on the crystal's structure and ground state.", "The ground state's moments on protactinium are the spins alone, without the orbital moments that spin–orbit coupling brings. The real moments on protactinium, and their order, may be quite different, or they may vanish."], "on_the_method": {"known_error": "We have no test on magnets or on bands as narrow as its electrons' and holes', whose masses depend strongly on the functional, and whose real carriers often hop as small polarons."}}, "run_times": {"this_property": ["r²SCAN+rVV10 single point with band energies, 4 runs (12 atoms, 108 k-points, spin-polarised): from 36 s (bands at 53 k-points) to 60 s (bands at 259 k-points) on 16 vCPUs, summing to 3.5 min.", "BoltzTraP2, band interpolation and Boltzmann transport (12 atoms, 10 bands, 276 irreducible k-points): 4 s on 4 vCPUs (Intel Xeon).", "Together these used 56 vCPU-minutes."]}}